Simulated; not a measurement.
{"formula": "Fe2MnGa", "space_group": "I4/mmm", "property": "relaxed structure and ground state", "method": {"name": "r²SCAN", "program": "VASP 6.6.1", "in_general": "The crystal is relaxed with density functional theory in VASP, a plane-wave PAW code, using r²SCAN, a meta-GGA functional, with spin. DFT starts from a learned potential's guess (PET-MAD or PET-OMat) where that lies near the starting structure, and from the starting structure too where the guess goes far. A few collinear magnetic orders are tried wherever a moment survives, and the relaxation keeps the starting symmetry unless such an order lowers it. All this is at 0 K, for perfectly ordered crystals, without zero-point energy, spin–orbit coupling, a Hubbard U or long-range dispersion forces. VASP gives the energies, forces and stresses, and our own optimiser moves the atoms and the cell, with the stress corrected for the finite cutoff.", "caveats": ["In our tests r²SCAN made most magnetic metals' net moments too large, a few by over half. A weak moment can be several times too large, and even a large one may not be real.", "r²SCAN puts the magnetic metals Cr, Fe and Co too low in energy beside many of their compounds, so one that has been made can seem unstable, most of all where that element is among its competing phases. In our tests, the formation energies of CoSb, Co₂P, Zr₂Co, HfCo₂, FeGe, FeSi and Cr₃Si lay about 0.1 to 0.2 eV per atom above measured ones, but those of Pt's alloys with Cr or Fe (CrPt₃, FePt, FePt₃ and Fe₃Pt) lay about as far below."]}, "notes": ["r²SCAN puts the magnetic metals Cr, Fe and Co too low in energy beside many of their compounds, so one that has been made can seem unstable, most of all where that element is among its competing phases. In our tests, the formation energies of CoSb, Co₂P, Zr₂Co, HfCo₂, FeGe, FeSi and Cr₃Si lay about 0.1 to 0.2 eV per atom above measured ones, but those of Pt's alloys with Cr or Fe (CrPt₃, FePt, FePt₃ and Fe₃Pt) lay about as far below.", "In our tests r²SCAN made most magnetic metals' net moments too large, a few by over half. A weak moment can be several times too large, and even a large one may not be real."], "caution": "Some of these results are doubtful; see the notes after them.", "values": {"volume_Å3_per_atom": 12.76, "density_g_per_cm3": 7.69, "formation_energy_eV_per_atom": -0.051, "cohesive_energy_eV_per_atom": 3.9, "band_gap_eV": 0.0, "magnetic_order": "antiferromagnetic", "net_spin_moment_μB_per_formula_unit": 0.0, "largest_atomic_spin_moment_μB": 3.5}, "structure": {"cell": {"a": 3.627, "c": 7.756}, "sites": [["Fe", "4d", 0, 0.5, 0.25], ["Mn", "2a", 0, 0, 0], ["Ga", "2b", 0, 0, 0.5]], "relaxed_in": "r²SCAN", "starting_structure": "a calculated one from the Materials Project", "before_relaxation": {"space_group": "Fm-3m", "cell": {"a": 5.693}, "sites": [["Fe", "8c", 0.25, 0.25, 0.25], ["Mn", "4a", 0, 0, 0], ["Ga", "4b", 0.5, 0.5, 0.5]]}}, "notes_on_the_results": {"notes": ["Relaxed Fe₂MnGa: space group I4/mmm, 4 atoms in the primitive cell, 12.76 Å³ per atom, 7.69 g/cm³", "The crystal began in space group Fm-3m with 4 atoms in the primitive cell, and lost some of that symmetry.", "Neighbours: Fe has 4 Fe at 2.56 Å, 4 Mn at 2.65 Å and 4 Ga at 2.65 Å [cuboctahedron]. Mn has 4 Ga at 2.56 Å and 8 Fe at 2.65 Å [cuboctahedron]. Ga has 4 Mn at 2.56 Å and 8 Fe at 2.65 Å [cuboctahedron]. The shortest Mn–Mn distance is 3.63 Å and Ga–Ga 3.63 Å.", "Formation energy: −0.051 eV per atom, from ferromagnetic bcc Fe (space group Im-3m), antiferromagnetic δ-Mn (space group Im-3m, lower in r²SCAN than its usual form) and α-Ga (space group Cmce).", "Cohesive energy: 3.90 eV per atom, from free atoms. The elements' own are Fe 4.66, Mn 3.23, Ga 2.84. These all leave out spin–orbit coupling, which usually lowers a free atom's energy more than a bound one's, and so would probably lower the crystal's cohesive energy by up to about 0.05 eV per atom.", "Magnetism: undecided, since a start with parallel spins from this structure ends lower. The results here are for the lowest order that the search found, which is antiferromagnetic, with no net moment. Spins are parallel out to 2.56 Å, and opposed in half of the Fe–Mn pairs at 2.65 Å and in none of the Fe–Fe pairs at 3.63 Å. The spins form (001) layers 1.9 Å apart, two up and two down. In the usual cubic axes of the undistorted crystal, they are (100) layers. The moments within atomic spheres, whose radii are about 0.4 of each atom's shortest bond and so grow with it, are Fe ±2.62, Mn ±3.50, Ga ±0.05 μB.", "This is the lowest state, but for one that is told of below, found from 21 collinear starts. On one structure from earlier in the search, far from the final one, rougher runs with fewer k-points give the states these energies in meV per Fe or Mn atom, by the share of pairs that are opposed: this order (half of Fe–Mn at 2.65 Å and 1/3 of Fe–Fe at 3.07 Å), −98; half of Fe–Mn at 2.65 Å and 2/3 of Fe–Fe at 3.07 Å, −11.0; 1/4 of Fe–Mn at 2.65 Å and half of Fe–Fe at 3.07 Å, −2.3; parallel, 0; Fe opposed to Mn (all of Fe–Mn at 2.65 Å and none of Fe–Fe at 3.07 Å), +1.7. With each relaxed and with the full k-points, this state lies 155 meV per Fe or Mn atom below parallel spins. The list leaves out further states, from +65 up.", "A start with parallel spins that is relaxed from this order's structure ends 0.5 meV per Fe or Mn atom below it, whether or not its spins stayed parallel, which leaves the order in doubt. So the larger difference holds a change of structure, and isn't counted as a coupling of the spins.", "Band gap (r²SCAN): none, so it is a metal. The density of states at the Fermi level, averaged over about 0.1 eV, is 0.83 per eV per atom."], "on_the_method": {"caveats": ["A start with parallel spins that is relaxed from this order's structure ends 0.5 meV per Fe or Mn atom below it, whether or not its spins stayed parallel, which leaves the order in doubt. So the larger difference holds a change of structure, and isn't counted as a coupling of the spins."]}}, "run_times": {"this_calculation": ["The learned potential PET-OMat, first guess at the structure, which DFT may not use (4 atoms): 9 s on 4 vCPUs (AMD EPYC).", "VASP, r²SCAN single point, 25 runs (light settings): from 71 s (4 atoms, 5×5×5 k-mesh, spin-polarised) to 52 min (8 atoms, 256 k-points, spin-polarised) on 4 vCPUs, summing to 3.4 h.", "VASP, r²SCAN single point (8 atoms, 432 k-points, spin-polarised): 48 min on 16 vCPUs (AMD EPYC).", "The learned potential PET-OMat, finite-difference Hessian to precondition DFT's relaxation, 9 runs: from 8 s (4 atoms) to 15 s (8 atoms) on 4 vCPUs, summing to 92 s.", "VASP, r²SCAN relaxation, 2 runs (4 atoms, spin-polarised): 8.2 min (432 k-points, 4 steps) and 8.7 min (7×7×7 k-mesh, 5 steps) on 4 vCPUs (AMD EPYC).", "VASP, r²SCAN relaxation, 7 runs (spin-polarised): from 4.0 min (4 atoms, 13×13×13 k-mesh, 2 steps) to 1.8 h (8 atoms, 432 k-points, 10 steps) on 16 vCPUs, summing to 4.9 h.", "VASP, r²SCAN single point with band energies (8 atoms, 432 k-points, bands at 121 k-points, spin-polarised): 18 min on 16 vCPUs (Intel Xeon).", "Together these used 110 vCPU-hours."]}}